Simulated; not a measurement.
{"material": "Y₀.₅Bi₀.₅Ga₀.₂₅Lu₀.₇₅O₃/AgTa₀.₂₅Nb₀.₇₅O₃ on Y₀.₅Bi₀.₅Ga₀.₂₅Lu₀.₇₅O₃(001)", "family": "junctions of perovskite oxides", "design": {"substrate": "Y0.5Bi0.5Ga0.25Lu0.75O3", "face": "001", "first": "Y0.5Bi0.5Ga0.25Lu0.75O3", "second": "AgTa0.25Nb0.75O3"}, "junction": "Y₀.₅Bi₀.₅Ga₀.₂₅Lu₀.₇₅O₃/AgTa₀.₂₅Nb₀.₇₅O₃ on Y₀.₅Bi₀.₅Ga₀.₂₅Lu₀.₇₅O₃(001)", "structure": "perovskite", "substrate": "Y₀.₅Bi₀.₅Ga₀.₂₅Lu₀.₇₅O₃", "face": "(001)", "method": {"program": "dft", "version": "0.2.0 for most permittivities and relaxations of superlattices", "settings": "PAW at 520 eV. Each layer is relaxed in r²SCAN as a strained bulk crystal. Its band edges are those of a dielectric-dependent hybrid, which is PBE0 with its share of exact exchange set once to the inverse of the layer's electronic permittivity in r²SCAN. r²SCAN adds the shifts from a finer k-mesh and from spin–orbit coupling. The potentials at the atoms of an r²SCAN superlattice line up the two layers, whose middles are held while the interfaces relax, and the barriers are the mean of its two interfaces'."}, "check_against_measurements": {"summary": "The barrier for holes was compared with five measured junctions (Schafranek et al., 2011; Treske et al., 2015; Baniecki et al., 2017; Kim et al., 2019; Hoffmann et al., 2026), which are too few for a verdict. Two of the five are photoemission values that their authors think 0.3 and 0.4 eV too small, and two more junctions were left out since laboratories disagree. Its mean error was 0.58 eV in a value, more than the measured values' mean size of 0.34 eV, and 0.43 eV in a change between two junctions, which beats predicting no change (0.73 eV) only through one of the five. Two barriers calculated as 1.1 eV were measured as 0.16 and 0.30 eV, and one calculated as −0.54 eV as 0.15 eV. HSE06, which hadn't been chosen beforehand, did better on the same five, with 0.37 eV in a value and 0.16 eV in a change. The barrier for electrons did worse than predicting no change, with a mean error of 1.2 eV on six junctions, whose values were derived from valence offsets and gaps, or from tunnelling fits that their authors call underestimates (Kim et al., 2017 and 2019; Cho et al., 2021). Alloys and the gaps are unchecked.", "properties": {"barrier for holes": {"bar": "missed, with too few cases, an error in a change of 0.43 eV, against a bar of 0.35 and 0.73 for predicting no change, and an error in a value of 0.58 eV, against a bar of 0.17", "least_change_taken_as_resolved": "0.75 eV"}}, "failed": {"barrier for electrons": "an error in a change of 0.83 eV, against a bar of 0.13 and 0.27 for predicting no change"}}, "warnings": "An alloy is one small ordered cell, the interfaces are undoped, and the atoms don't vibrate. Whether a layer could be grown, or would relax its strain, separate or take another structure, is untested. Each bulk layer keeps a centre of inversion, so a ferroelectric is calculated unpolarised. The superlattice's free planes can polarise. In five junctions with a titanate, barring their moves in the plane changed the r²SCAN line-up by up to 0.05 eV. Relaxed in the DFT code's r²SCAN, eleven alloys' lattice constants lay from 0.1% below to 0.8% above the interpolated ones, so an alloy's strains can be out by that much. Two B cations in equal amounts are in rock-salt order, whose gap may be far from a random alloy's. The layers share an AO plane at one interface and a BO₂ plane at the other, and the barriers are the mean of the two. Those planes leave no charge even where the cations' valences differ, so any electron gas is left out.", "definitions": "The barrier for electrons is the second layer's conduction edge less the first's, and that for holes is the first's valence edge less the second's. Of the four methods, the last is the result, and the only one that the check against measurements speaks of. The substrate only sets the lattice in the plane. Strain is positive under tension, against a lattice that in an alloy is interpolated linearly between calculated ones.", "barriers_from_the_first_layer_into_the_second_eV": {"r²SCAN": {"electrons": -2.4, "holes": 0.3}, "HSE06": {"electrons": -2.364, "holes": 0.48}, "dielectric-dependent hybrid": {"electrons": -2.481, "holes": 0.132}, "that hybrid with spin–orbit coupling": {"electrons": -1.835, "holes": 0.087}}, "calculated_alignment": "between straddling and staggered, as one barrier is under 0.1 eV", "layers": [{"material": "Y₀.₅Bi₀.₅Ga₀.₂₅Lu₀.₇₅O₃", "is_an_ordered_model_of_an_alloy": true, "strains_along_the_cell_vectors_in_the_plane_percent": [0.0, 0.0], "principal_strains_in_the_plane_percent": [0.0, 0.0], "strain_along_the_growth_percent": 0.39, "mean_bonds_A": {"Ga–O": 2.049, "Lu–O": 2.203}, "mean_B_O_B_angles_degrees": {"in the plane": 139.8, "across the plane": 136.7}, "electronic_permittivity_r2scan": 4.93, "share_of_exact_exchange": 0.203, "orbitals_of_the_edges_r2scan": {"valence": {"O 2p": 0.782, "Lu 4f": 0.049, "Y 4d": 0.017, "Bi 6s": 0.134, "Bi 6p": 0.011}, "conduction": {"O 2s": 0.091, "O 2p": 0.127, "Ga 4s": 0.032, "Ga 4p": 0.016, "Lu 6s": 0.01, "Lu 5d": 0.108, "Y 5s": 0.02, "Y 4d": 0.118, "Bi 6p": 0.466}}, "gap_eV": {"r²SCAN": 3.667, "HSE06": 4.398, "dielectric-dependent hybrid": 4.757, "that hybrid with spin–orbit coupling": 4.069}, "structure_before_relaxing_A": {"symbols": ["O", "O", "O", "O", "O", "O", "O", "O", "O", "O", "O", "O", "Ga", "Lu", "Lu", "Lu", "Y", "Bi", "Y", "Bi"], "cell": [[5.721, 0.0, 0.0], [0.0, 5.721, 0.0], [0.0, 0.0, 8.091]], "positions": [[1.287225, 1.573275, -0.202268], [4.147725, 1.287225, 0.202268], [1.573275, 4.433775, -0.202268], [4.433775, 4.147725, 0.202268], [0.28606, 0.0, 2.02275], [2.57444, 2.8605, 2.02275], [1.287225, 1.573275, 4.247768], [4.147725, 1.287225, 3.843232], [1.573275, 4.433775, 4.247768], [4.433775, 4.147725, 3.843232], [-0.28606, 0.0, 6.06825], [3.14656, 2.8605, 6.06825], [0.0, 0.0, 0.0], [2.8605, 2.8605, 0.0], [0.0, 0.0, 4.0455], [2.8605, 2.8605, 4.0455], [2.8605, 0.0, 2.02275], [0.0, 2.8605, 2.02275], [2.8605, 0.0, 6.06825], [0.0, 2.8605, 6.06825]]}, "structure_after_relaxing_A": {"symbols": ["O", "O", "O", "O", "O", "O", "O", "O", "O", "O", "O", "O", "Ga", "Lu", "Lu", "Lu", "Y", "Bi", "Y", "Bi"], "cell": [[5.721, 0.0, 0.0], [0.0, 5.721, 0.0], [-0.030161, -0.01971, 8.122365]], "positions": [[1.016325, 1.646791, 7.639891], [4.006969, 1.025537, 0.481122], [1.68387, 4.675753, 7.641243], [4.674514, 4.0545, 0.482474], [0.746426, 0.211366, 1.914593], [2.121768, 3.236623, 2.015209], [1.084452, 1.746033, 4.720905], [3.838742, 1.000338, 3.517147], [1.852097, 4.700952, 4.605218], [4.606387, 3.955258, 3.40146], [4.944413, -0.231076, 6.207771], [3.569071, 2.464667, 6.107155], [-0.0, 0.0, -0.0], [2.8605, 2.8605, -0.0], [-0.01508, -0.009855, 4.061182], [2.84542, 2.850645, 4.061182], [2.926323, -0.275654, 1.977621], [-0.070346, 2.633935, 1.930806], [2.764516, 0.255944, 6.144744], [0.040186, 3.067356, 6.191558]]}}, {"material": "AgTa₀.₂₅Nb₀.₇₅O₃", "is_an_ordered_model_of_an_alloy": true, "strains_along_the_cell_vectors_in_the_plane_percent": [2.99, 2.99], "principal_strains_in_the_plane_percent": [2.99, 2.99], "strain_along_the_growth_percent": -1.43, "mean_bonds_A": {"Ta–O": 2.012, "Nb–O": 2.015}, "mean_B_O_B_angles_degrees": {"in the plane": 166.5, "across the plane": 158.8}, "electronic_permittivity_r2scan": 6.8, "share_of_exact_exchange": 0.147, "orbitals_of_the_edges_r2scan": {"valence": {"O 2p": 0.629, "Ag 4d": 0.371}, "conduction": {"Ta 5d": 0.034, "Nb 4d": 0.947, "Ag 4d": 0.013}}, "gap_eV": {"r²SCAN": 1.566, "HSE06": 2.513, "dielectric-dependent hybrid": 2.408, "that hybrid with spin–orbit coupling": 2.321}, "structure_before_relaxing_A": {"symbols": ["O", "O", "O", "O", "O", "O", "O", "O", "O", "O", "O", "O", "Ta", "Nb", "Nb", "Nb", "Ag", "Ag", "Ag", "Ag"], "cell": [[5.721, 0.0, 0.0], [0.0, 5.721, 0.0], [0.0, 0.0, 7.718426]], "positions": [[1.287225, 1.573275, -0.19296], [4.147725, 1.287225, 0.19296], [1.573275, 4.433775, -0.19296], [4.433775, 4.147725, 0.19296], [0.286052, 0.0, 1.929606], [2.574448, 2.8605, 1.929606], [1.287225, 1.573275, 4.052173], [4.147725, 1.287225, 3.666253], [1.573275, 4.433775, 4.052173], [4.433775, 4.147725, 3.666253], [-0.286052, 0.0, 5.788819], [3.146552, 2.8605, 5.788819], [0.0, 0.0, 0.0], [2.8605, 2.8605, 0.0], [0.0, 0.0, 3.859213], [2.8605, 2.8605, 3.859213], [2.8605, 0.0, 1.929606], [0.0, 2.8605, 1.929606], [2.8605, 0.0, 5.788819], [0.0, 2.8605, 5.788819]]}, "structure_after_relaxing_A": {"symbols": ["O", "O", "O", "O", "O", "O", "O", "O", "O", "O", "O", "O", "Ta", "Nb", "Nb", "Nb", "Ag", "Ag", "Ag", "Ag"], "cell": [[5.721, 0.0, 0.0], [0.0, 5.721, 0.0], [0.003112, -0.004043, 7.74355]], "positions": [[1.43156, 1.42184, 7.504603], [4.295814, 1.428964, 0.238821], [1.428298, 4.287993, 7.504729], [4.292553, 4.295117, 0.238947], [0.363509, -0.000456, 1.936965], [2.498428, 2.85987, 1.93398], [1.427663, 1.433416, 4.112145], [4.286585, 1.424335, 3.631565], [1.437528, 4.292623, 4.111985], [4.29645, 4.283542, 3.631404], [5.360604, -0.003587, 5.806584], [3.225684, 2.857087, 5.80957], [-0.0, -0.0, 0.0], [2.8605, 2.8605, 0.0], [0.001556, -0.002021, 3.871775], [2.862056, 2.858479, 3.871775], [2.89325, -0.001115, 1.939947], [-0.028287, 2.859264, 1.940627], [2.830863, -0.002927, 5.803602], [0.0314, 2.857694, 5.802922]]}}], "superlattice": {"thicknesses_A": {"AgTa₀.₂₅Nb₀.₇₅O₃": 21.3, "Y₀.₅Bi₀.₅Ga₀.₂₅Lu₀.₇₅O₃": 26.4}, "atoms_held": [1, 3, 6, 8, 11, 14, 17, 20, 23, 26, 29, 31, 34, 36, 39, 42, 45, 48, 51, 53, 56, 59, 63, 66, 70, 73, 76, 79, 82, 85, 89, 92, 95, 98, 102, 105, 108, 111, 115, 118], "structure_before_relaxing_A": {"symbols": ["O", "O", "O", "O", "O", "O", "O", "O", "O", "O", "O", "O", "O", "O", "O", "O", "O", "O", "O", "O", "O", "O", "O", "O", "O", "O", "O", "O", "O", "O", "O", "O", "O", "Ta", "Ta", "Ta", "Nb", "Nb", "Nb", "Nb", "Nb", "Nb", "Nb", "Nb", "Ag", "Ag", "Ag", "Ag", "Ag", "Ag", "Ag", "Ag", "Ag", "Ag", "Ag", "O", "O", "O", "O", "O", "O", "O", "O", "O", "O", "O", "O", "O", "O", "O", "O", "O", "O", "O", "O", "O", "O", "O", "O", "O", "O", "O", "O", "O", "O", "O", "O", "O", "O", "O", "O", "O", "O", "O", "Ga", "Ga", "Ga", "Lu", "Lu", "Lu", "Lu", "Lu", "Lu", "Lu", "Lu", "Lu", "Lu", "Y", "Y", "Y", "Bi", "Bi", "Bi", "Y", "Y", "Y", "Y", "Bi", "Bi", "Bi"], "cell": [[5.721, 0.0, 0.0], [0.0, 5.721, 0.0], [-0.089465, -0.075176, 47.692449]], "positions": [[1.338982, 1.350707, 47.453502], [1.43156, 1.42184, 7.504603], [1.434672, 1.417797, 15.248153], [4.298926, 1.424921, 7.982371], [4.302038, 1.420878, 15.725921], [1.33572, 4.21686, 47.453628], [1.428298, 4.287993, 7.504729], [1.43141, 4.28395, 15.248279], [4.295665, 4.291074, 7.982497], [4.298777, 4.287031, 15.726047], [0.363509, -0.000456, 1.936965], [0.366621, -0.004499, 9.680515], [0.369733, -0.008542, 17.424065], [2.498428, 2.85987, 1.93398], [2.50154, 2.855827, 9.67753], [2.504652, 2.851784, 17.42108], [1.427663, 1.433416, 4.112145], [1.430775, 1.429373, 11.855695], [1.433887, 1.42533, 19.599245], [4.286585, 1.424335, 3.631565], [4.289697, 1.420292, 11.375115], [4.292809, 1.416249, 19.118665], [1.437528, 4.292623, 4.111985], [1.44064, 4.28858, 11.855535], [1.443752, 4.284537, 19.599085], [4.29645, 4.283542, 3.631404], [4.299562, 4.279499, 11.374954], [4.302674, 4.275456, 19.118504], [5.360604, -0.003587, 5.806584], [5.363716, -0.00763, 13.550134], [3.225684, 2.857087, 5.80957], [3.228796, 2.853044, 13.55312], [3.231908, 2.849001, 21.29667], [-0.0, -0.0, 0.0], [0.003112, -0.004043, 7.74355], [0.006224, -0.008086, 15.4871], [2.863612, 2.856457, 7.74355], [2.866724, 2.852414, 15.4871], [0.001556, -0.002021, 3.871775], [0.004668, -0.006064, 11.615325], [0.00778, -0.010107, 19.358875], [2.862056, 2.858479, 3.871775], [2.865168, 2.854436, 11.615325], [2.86828, 2.850393, 19.358875], [2.89325, -0.001115, 1.939947], [2.896362, -0.005158, 9.683497], [2.899474, -0.009201, 17.427047], [5.692713, 2.859264, 1.940627], [5.695825, 2.855221, 9.684177], [-0.022063, 2.851178, 17.427727], [2.830863, -0.002927, 5.803602], [2.833975, -0.00697, 13.547152], [0.0314, 2.857694, 5.802922], [0.034512, 2.853651, 13.546472], [0.037624, 2.849608, 21.290022], [1.047504, 1.650455, 22.84288], [1.017343, 1.630745, 30.965245], [0.987182, 1.611035, 39.08761], [4.007987, 1.009491, 23.806476], [3.977826, 0.989781, 31.928841], [3.947665, 0.970071, 40.051206], [4.006969, 1.025537, 0.481122], [1.715049, 4.679417, 22.844232], [1.684888, 4.659707, 30.966597], [1.654727, 4.639997, 39.088962], [4.675532, 4.038454, 23.807828], [4.645371, 4.018744, 31.930193], [4.61521, 3.999034, 40.052558], [4.674514, 4.0545, 0.482474], [0.747444, 0.19532, 25.239947], [0.717283, 0.17561, 33.362312], [0.687122, 0.1559, 41.484677], [2.122786, 3.220577, 25.340563], [2.092625, 3.200867, 33.462928], [2.062464, 3.181157, 41.585293], [1.08547, 1.729987, 28.046259], [1.055309, 1.710277, 36.168624], [1.025148, 1.690567, 44.290989], [3.83976, 0.984292, 26.842501], [3.809599, 0.964582, 34.964866], [3.779438, 0.944872, 43.087231], [1.853115, 4.684906, 27.930572], [1.822954, 4.665196, 36.052937], [1.792793, 4.645486, 44.175302], [4.607405, 3.939212, 26.726814], [4.577244, 3.919502, 34.849179], [4.547083, 3.899792, 42.971544], [4.975592, 5.493588, 21.41076], [4.945431, 5.473878, 29.533125], [4.91527, 5.454168, 37.65549], [4.885109, 5.434458, 45.777855], [3.570089, 2.448621, 29.432509], [3.539928, 2.428911, 37.554874], [3.509767, 2.409201, 45.677239], [0.001018, -0.016046, 23.325354], [-0.029143, -0.035756, 31.447719], [-0.059304, -0.055466, 39.570084], [2.861518, 2.844454, 23.325354], [2.831357, 2.824744, 31.447719], [2.801196, 2.805034, 39.570084], [2.8605, 2.8605, 0.0], [-0.014062, -0.025901, 27.386536], [-0.044223, -0.045611, 35.508901], [-0.074384, -0.065321, 43.631266], [2.846438, 2.834599, 27.386536], [2.816277, 2.814889, 35.508901], [2.786116, 2.795179, 43.631266], [2.927341, 5.4293, 25.302975], [2.89718, 5.40959, 33.42534], [2.867019, 5.38988, 41.547705], [5.651672, 2.617889, 25.25616], [5.621511, 2.598179, 33.378525], [5.59135, 2.578469, 41.50089], [2.795695, 0.259608, 21.347733], [2.765534, 0.239898, 29.470098], [2.735373, 0.220188, 37.592463], [2.705212, 0.200478, 45.714828], [0.041204, 3.05131, 29.516912], [0.011043, 3.0316, 37.639277], [-0.019118, 3.01189, 45.761642]]}, "structure_after_relaxing_A": {"symbols": ["O", "O", "O", "O", "O", "O", "O", "O", "O", "O", "O", "O", "O", "O", "O", "O", "O", "O", "O", "O", "O", "O", "O", "O", "O", "O", "O", "O", "O", "O", "O", "O", "O", "Ta", "Ta", "Ta", "Nb", "Nb", "Nb", "Nb", "Nb", "Nb", "Nb", "Nb", "Ag", "Ag", "Ag", "Ag", "Ag", "Ag", "Ag", "Ag", "Ag", "Ag", "Ag", "O", "O", "O", "O", "O", "O", "O", "O", "O", "O", "O", "O", "O", "O", "O", "O", "O", "O", "O", "O", "O", "O", "O", "O", "O", "O", "O", "O", "O", "O", "O", "O", "O", "O", "O", "O", "O", "O", "O", "Ga", "Ga", "Ga", "Lu", "Lu", "Lu", "Lu", "Lu", "Lu", "Lu", "Lu", "Lu", "Lu", "Y", "Y", "Y", "Bi", "Bi", "Bi", "Y", "Y", "Y", "Y", "Bi", "Bi", "Bi"], "cell": [[5.721, 0.0, 0.0], [0.0, 5.721, 0.0], [-0.089465, -0.075176, 47.692449]], "positions": [[1.026778, 1.377158, 47.144279], [1.43156, 1.42184, 7.504603], [1.496658, 1.322927, 15.214479], [4.298926, 1.424921, 7.982371], [4.409351, 1.519024, 15.749872], [1.543153, 4.450934, 47.103612], [1.428298, 4.287993, 7.504729], [1.346356, 4.18455, 15.232087], [4.295665, 4.291074, 7.982497], [4.154855, 4.379594, 15.730839], [0.393287, 0.002059, 1.908592], [0.366621, -0.004499, 9.680515], [0.364235, -0.095787, 17.421636], [2.386364, 2.942431, 2.108686], [2.50154, 2.855827, 9.67753], [2.439945, 2.741158, 17.418838], [1.645201, 1.175615, 4.175605], [1.430775, 1.429373, 11.855695], [1.262162, 1.426237, 19.732218], [4.43598, 1.516461, 3.625552], [4.289697, 1.420292, 11.375115], [4.086616, 1.112643, 19.09352], [1.217621, 4.087602, 4.20759], [1.44064, 4.28858, 11.855535], [1.790701, 4.494725, 19.746178], [4.189272, 4.385751, 3.631505], [4.299562, 4.279499, 11.374954], [4.485052, 4.008078, 18.979529], [5.35468, 0.043648, 5.81172], [5.363716, -0.00763, 13.550134], [3.220641, 2.923626, 5.827212], [3.228796, 2.853044, 13.55312], [3.327053, 2.578027, 21.123809], [-0.087106, -0.095613, 0.014198], [0.003112, -0.004043, 7.74355], [0.008342, 0.184995, 15.502806], [2.863612, 2.856457, 7.74355], [2.843017, 3.055724, 15.466704], [-0.020725, -0.291292, 3.901186], [0.004668, -0.006064, 11.615325], [-0.072702, 0.135301, 19.400523], [2.888606, 2.544177, 3.897434], [2.865168, 2.854436, 11.615325], [2.927689, 3.059223, 19.301225], [2.798388, -0.177688, 2.010715], [2.896362, -0.005158, 9.683497], [2.800669, 0.095908, 17.330106], [5.754527, 2.668889, 2.018144], [5.695825, 2.855221, 9.684177], [0.045916, 2.897377, 17.359499], [2.839168, -0.136371, 5.864351], [2.833975, -0.00697, 13.547152], [0.0206, 2.733422, 5.862732], [0.034512, 2.853651, 13.546472], [0.034084, 3.080246, 21.499745], [1.198538, 1.575123, 22.767494], [1.017343, 1.630745, 30.965245], [0.988522, 1.598274, 39.084258], [4.058947, 1.043549, 23.522892], [3.977826, 0.989781, 31.928841], [3.950502, 0.952553, 40.041603], [3.968237, 0.831515, 0.221071], [1.824938, 4.784214, 22.883055], [1.684888, 4.659707, 30.966597], [1.656304, 4.623451, 39.08331], [4.660001, 4.182057, 23.832206], [4.645371, 4.018744, 31.930193], [4.611415, 3.987277, 40.054193], [4.847912, 3.824888, 0.204209], [0.772705, 0.229629, 25.232217], [0.717283, 0.17561, 33.362312], [0.700618, 0.117686, 41.45879], [2.173442, 3.268365, 25.283273], [2.092625, 3.200867, 33.462928], [2.075546, 3.145586, 41.580048], [1.163718, 1.707246, 28.054244], [1.055309, 1.710277, 36.168624], [1.107509, 1.56438, 44.293357], [3.897091, 1.017226, 26.670032], [3.809599, 0.964582, 34.964866], [3.812767, 0.889143, 43.069964], [1.861227, 4.666022, 27.947967], [1.822954, 4.665196, 36.052937], [1.809038, 4.577461, 44.14327], [4.74417, 3.874619, 26.787509], [4.577244, 3.919502, 34.849179], [4.586555, 3.823974, 42.974092], [5.116242, 5.443592, 21.203607], [4.942824, 5.473797, 29.508764], [4.91527, 5.454168, 37.65549], [4.925982, 5.366661, 45.724873], [3.589855, 2.4459, 29.412756], [3.539928, 2.428911, 37.554874], [3.504239, 2.358183, 45.678973], [0.118735, 0.042371, 23.35587], [-0.029143, -0.035756, 31.447719], [-0.057625, -0.072088, 39.550665], [2.84737, 2.910101, 23.221639], [2.831357, 2.824744, 31.447719], [2.802911, 2.788658, 39.562862], [2.90901, 2.834878, 0.075942], [0.012127, 0.009602, 27.358342], [-0.044223, -0.045611, 35.508901], [-0.035904, -0.124477, 43.566305], [2.885139, 2.850255, 27.349065], [2.816277, 2.814889, 35.508901], [2.806803, 2.741714, 43.625375], [2.957471, 5.501949, 25.113886], [2.89718, 5.40959, 33.42534], [2.880603, 5.3537, 41.531749], [5.680413, 2.716582, 25.186992], [5.621511, 2.598179, 33.378525], [5.602633, 2.542093, 41.469963], [2.805262, 0.348155, 21.380569], [2.746517, 0.245707, 29.478396], [2.735373, 0.220188, 37.592463], [2.673668, 0.178204, 45.680028], [0.060541, 3.072707, 29.472878], [0.011043, 3.0316, 37.639277], [-0.015804, 2.92761, 45.747727]]}}, "run_times": ["r²SCAN relaxation of a strained layer in the DFT code, 4 runs (20 atoms): 54 to 189 s each on 16 vCPUs (AMD EPYC, Intel Xeon).", "r²SCAN bands and permittivity of a strained layer in the DFT code, 2 runs (20 atoms): 134 to 205 s each on 16 vCPUs (AMD EPYC).", "r²SCAN, HSE06, dielectric-dependent hybrid and spin–orbit levels of a strained layer in the DFT code, 2 runs (20 atoms): 240 to 250 s each on 16 vCPUs (AMD EPYC, Intel Xeon).", "r²SCAN relaxation of the superlattice (120 atoms): 589 s on 16 vCPUs (AMD EPYC)."]}